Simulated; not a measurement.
{"material": "amorphous Co₅₂Fe₃₆B₁₂", "nominal_atomic_percent": {"B": 12.0, "Co": 52.0, "Fe": 36.0}, "how_its_cells_were_made": "The learned potential PET-OMat-S 1.0 cooled 4 melts of about 100 atoms (starting temperature 2600 to 2800 K) at 74 to 210 K/ps, with its pressure corrected to DFT's, to 45% of their starting temperature, and then to 300 K in a few ps. VASP, in r²SCAN at one k-point, with collinear spin from a ferromagnetic start, then relaxed each glass's atoms and volume at 0 K. So fast a quench leaves more disorder than a real glass has, and the composition may really crystallise or unmix.", "cell": "Number 2 of 4. One cell's values scatter about the glass's.", "atoms_in_the_cell": {"B": 12, "Co": 52, "Fe": 36}, "structure": {"method": "A learned potential's quench, relaxed in r²SCAN by VASP.", "cubic_cell_side_angstrom": 10.221, "positions_angstrom": {"B": [[5.92, 1.2, 5.35], [9.71, 5.21, 4.0], [8.07, 2.4, 3.25], [9.48, 4.66, 7.06], [3.43, 8.95, 5.52], [5.23, 3.86, 1.05], [5.72, 1.02, 0.39], [3.53, 0.07, 8.35], [1.37, 5.06, 0.77], [1.07, 1.43, 3.3], [8.27, 2.8, 9.88], [9.03, 10.09, 0.02]], "Co": [[7.97, 9.19, 1.94], [2.33, 2.76, 4.17], [6.98, 9.63, 9.96], [6.98, 0.72, 3.65], [4.29, 7.26, 5.06], [8.33, 1.46, 5.7], [3.94, 7.39, 1.12], [0.68, 9.62, 9.38], [0.64, 4.1, 5.52], [7.9, 6.78, 2.35], [4.31, 9.74, 0.04], [2.12, 9.07, 1.04], [3.68, 6.22, 3.21], [4.58, 8.73, 7.24], [10.02, 7.29, 3.49], [0.25, 0.59, 1.41], [9.15, 3.01, 1.45], [3.3, 4.8, 1.25], [2.45, 0.31, 4.64], [2.26, 2.95, 6.61], [7.47, 5.69, 6.71], [10.17, 9.25, 5.28], [5.9, 7.72, 3.17], [8.01, 3.75, 8.17], [8.03, 6.33, 4.57], [1.8, 1.29, 7.98], [6.41, 2.06, 7.06], [8.85, 8.7, 8.77], [5.1, 6.26, 7.0], [4.06, 2.27, 0.84], [5.53, 9.96, 2.05], [4.67, 7.15, 9.09], [2.33, 0.95, 10.14], [6.71, 5.75, 8.99], [4.15, 0.76, 6.4], [0.48, 6.79, 9.89], [6.21, 2.69, 9.66], [10.11, 2.78, 7.48], [0.1, 6.35, 5.73], [3.48, 4.63, 7.59], [5.8, 4.13, 7.36], [6.25, 2.57, 2.09], [6.45, 7.68, 5.7], [2.58, 6.02, 9.51], [8.05, 1.18, 8.55], [10.01, 3.12, 3.59], [5.6, 0.44, 8.5], [2.74, 0.86, 2.24], [9.1, 6.23, 8.18], [0.57, 1.49, 5.46], [6.74, 7.91, 8.17], [1.86, 7.76, 4.76]], "Fe": [[1.74, 6.95, 1.96], [1.03, 9.33, 3.13], [4.42, 3.05, 5.7], [9.97, 8.34, 1.21], [1.19, 5.19, 7.71], [9.95, 4.33, 9.72], [6.17, 7.7, 0.68], [10.17, 1.81, 9.64], [9.83, 0.19, 7.33], [5.28, 9.53, 4.75], [5.73, 5.34, 4.74], [5.66, 5.61, 2.0], [9.32, 0.75, 3.51], [7.96, 8.85, 4.25], [2.68, 8.44, 9.05], [0.62, 7.84, 7.58], [4.08, 2.31, 8.4], [8.44, 3.91, 5.43], [2.07, 3.49, 9.43], [8.33, 6.88, 0.09], [8.66, 7.95, 6.49], [2.81, 7.0, 7.02], [2.04, 9.57, 6.86], [4.69, 4.71, 9.54], [3.56, 8.82, 3.11], [2.93, 5.14, 5.31], [4.2, 3.78, 3.15], [1.57, 4.91, 3.25], [7.85, 4.47, 3.07], [7.38, 4.54, 0.62], [6.45, 2.99, 4.5], [1.43, 2.94, 1.58], [7.82, 1.19, 1.06], [4.53, 1.38, 3.7], [6.94, 9.89, 6.63], [9.8, 5.44, 1.77]]}}, "density": {"method": "The volume that VASP's r²SCAN gave after the learned potential's quench.", "known_error": "Against 31 measured amorphous metals it was 3% high on average, and its root-mean-square error in a change was 9%.", "g_per_cm3": 8.1}}